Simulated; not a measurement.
{"formula": "CaC4O4", "space_group": "I4_1/amd", "property": "band gap", "method": {"name": "HSE06, without phonons or spin–orbit coupling, but for the values that name the coupling", "program": "dft"}, "notes": ["HSE06's band edges were sought on its k-mesh, at points where the ground state's bands lie at or near their edges, and where its own levels pointed to a narrower gap. So a place that symmetry doesn't fix is usually taken from those bands, and is only rough.", "Coordinates of k are in the reciprocal axes of the conventional cell."], "values": {"band_gap_eV": 5.43, "gap_type": "indirect", "valence_top_at": "near k = (0.36, 0, 0)", "conduction_bottom_at": "zone-boundary point k = (0, 0, 1)", "least_direct_gap_eV": 5.5, "least_direct_gap_at": "zone-boundary point k = (0, 0, 1)", "band_gap_with_spin_orbit_eV": 5.43}, "structure": {"origin_choice": 2, "cell": {"a": 6.9, "c": 10.211}, "sites": [["Ca", "4a", 0, 0.75, 0.125], ["C", "8e", 0, 0.25, 0.1749], ["C", "8e", 0, 0.25, 0.3159], ["O", "16h", 0, 0.0901, 0.1162]], "relaxed_in": "r²SCAN", "starting_structure": "a calculated one from the Materials Project"}, "ground_state": {"method": "r²SCAN", "program": "dft", "energy_above_hull_meV_per_atom": 352, "band_gap_eV": 4.29, "magnetic_order": "none"}, "notes_on_the_results": {"notes": ["Spin–orbit coupling doesn't change the gap in r²SCAN on this structure, and so is taken not to change HSE06's."], "on_the_method": {"known_error": "In our tests on crystals other than halides to which it gave 4 to 6 eV, HSE06 missed 14 measured band gaps by 0.4 eV on average, nearly always too narrow, and 28 edges of absorption by as much, either way."}}, "run_times": {"this_property": ["HSE06 single point with band energies (18 atoms, 3×3×3 k-mesh, bands at 5 k-points): 15 s on 16 vCPUs (AMD EPYC).", "r²SCAN+SOC single point with band energies (18 atoms, 75 k-points, with a search for the band edges over many further k-points): 21 s on 16 vCPUs (AMD EPYC).", "Together these used 9.6 vCPU-minutes.", "Of these, the runs added for a study of the band edges with spin–orbit coupling (methods run: r²SCAN+SOC) used 5.6 vCPU-minutes.", "A calculation may also rest on runs that weren't added for it."]}}